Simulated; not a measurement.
{"formula": "Cs2WBr4F2", "space_group": "C2/m", "property": "electric field gradients and quadrupole couplings", "method": {"name": "r²SCAN+U+rVV10 (U = 3 eV on W)", "program": "dft", "known_error": "In our tests on 74 crystals, none a known magnet or with a U, 83 quadrupole couplings lay typically 10% from the measured ones, but small ones can be far off, and in four salts with nearly degenerate d orbitals Fe's Mössbauer splittings were mostly 1.6 to 3 times too large."}, "notes": ["The gradients are for atoms at rest. Vzz is the tensor's principal value of largest size. A coupling is the size of eQVzz/h, for the isotope's tabulated quadrupole moment Q (Stone, IAEA, INDC(NDS)-0833, 2021).", "Spin–orbit coupling is left out, which can move the gradients at and beside W. In our tests it moved some heavy elements' by next to nothing, and Bi's in Bi₂Se₃ by over half.", "We haven't compared a gradient at W with measurement, so the known error doesn't cover it.", "The gradients are those of the magnetic state, whose order, uneven filling of the orbitals or slight distortion can give a site a gradient or an asymmetry that the structure's symmetry forbids. Where it makes a site's atoms differ, the largest is given. An NQR line leaves out the hyperfine field of that order, which would split it.", "The remaining notes are on the crystal's structure and ground state.", "The magnetic orders were compared without spin–orbit coupling, which is strong on W, and can change which is lowest.", "r²SCAN+U+rVV10 can choose the wrong magnetic order, or give one to a crystal that really has none."], "caution": "Some of these results are doubtful; see the notes after them.", "structure": {"cell": {"a": 12.128, "b": 7.496, "c": 6.056, "beta": 103.25}, "sites": [["Cs", "4i", 0.3286, 0, 0.6623], ["W", "2a", 0, 0, 0], ["Br", "8j", 0.0948, 0.2434, 0.8083], ["F", "4i", 0.1307, 0, 0.2544]], "relaxed_in": "r²SCAN+U+rVV10 (U = 3 eV on W)", "starting_structure": "a calculated one from the Alexandria database"}, "values": {"sites": {"Cs": {"Vzz_1e21_V_per_m2": 5.13, "asymmetry": 0.8, "isotope": "133Cs", "quadrupole_coupling_size_MHz": 0.425, "highest_NQR_line_MHz": 0.085}, "W": {"Vzz_1e21_V_per_m2": 37.3, "asymmetry": 0.1}, "Br": {"Vzz_1e21_V_per_m2": 28.5, "asymmetry": 0.07, "Vzz_axis": "towards a neighbouring W", "isotope": "79Br", "quadrupole_coupling_size_MHz": 213, "highest_NQR_line_MHz": 107}, "F": {"Vzz_1e21_V_per_m2": 7.42, "asymmetry": 0.83}}}, "ground_state": {"method": "r²SCAN+U+rVV10", "program": "dft", "energy_above_hull_meV_per_atom": 27, "magnetic_order": "antiferromagnetic"}, "notes_on_the_results": {"notes": ["Among the atoms of Br, Vzz lies along 2 different directions.", "By Löwdin's projections, Br's p orbital along the axis of Vzz holds 1.63 electrons, and the two across it 1.86 each on average. These counts move charge from anions to cations, so they compare only between sites with like neighbours, and to about 0.03 electron. In our tests such counts followed large changes of a gradient, but not always those of about 10%.", "Where the asymmetry is near 1, Vzz's sign and axis say little.", "The remaining notes are on the crystal's structure and ground state.", "The electrons with a U may settle in several states, and this is the lowest that a search found in this cell.", "The gap in r²SCAN+U+rVV10 may be too narrow, but a U on Mo or W can also open a gap in a crystal that is really a metal."]}, "run_times": {"this_property": ["r²SCAN+U+rVV10 single point with electric field gradients (18 atoms, 90 k-points, spin-polarised): 39 s on 16 vCPUs (AMD EPYC).", "r²SCAN+U+rVV10 single point (18 atoms, 90 k-points, spin-polarised): 98 s on 16 vCPUs (Intel Xeon).", "Together these used 37 vCPU-minutes."]}}